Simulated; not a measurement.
{"material": "amorphous Al₀.₆Y₀.₄O₁.₅ on Si", "family": "amorphous insulators on silicon, germanium and other cubic channels", "design": {"channel": "Si", "host": "Al", "guest": "Y", "share": 0.4, "nitrogen": 0}, "what": "one cell of amorphous Al₀.₆Y₀.₄O₁.₅", "formula": "Al26Y18O66", "method": "Quenched from the melt with the learned potential PET-MAD, which also gave the vibrations, and relaxed with its cell in r²SCAN (our DFT code). The gap with vibrations is from one snapshot, so its difference from the gap at rest is noisy. A gap is at Γ. It passes over one filled level for every 20 anions, and up to as many empty ones that are spread over fewer than ten atoms. The optical permittivity is from r²SCAN in VASP.", "check_against_measurements": {"summary": "This method failed its check, against internal photoemission from one group on 12 channels and photoemission from seven groups on silicon. Between channels, a change in the insulator's conduction edge over the channel's valence edge was 0.68 eV off (root mean square), where 0.5 was allowed and predicting no change gives 0.70. A change of insulator was 0.69 eV off for electrons, against 0.64, and 0.87 for holes, against 0.92. Without silica, both were about twice as far off as predicting no change. Against internal photoemission, the conduction edges of insulators other than silica lay 0.5 eV too low on silicon, on average, and 0.5 eV too high on germanium. Barriers for holes were 0.7 eV too high on average, and Al₂O₃'s and HfO₂'s on silicon 0.9 to 2.3 eV too high. Nine of the alloy channels weren't compared, SiGe among them. The channel's gap, which the barrier for electrons subtracts, is unchecked, as are the density, the permittivity and the bonds.", "properties": {}}, "caveats": ["By our own rule, a cell is partly crystallised if its cations' strongest Bragg peak is over half a perfect crystal's. Glassy ones have 0.15 to 0.4 of it, and some lie between.", "The hybrid's gaps of these glasses can miss those of real films by about 2 eV either way. Silica's is 9.9 eV against a measured 8.9 (Afanas'ev and Stesmans, 2000)."], "quench_ps": 13.8, "partly_crystallised": false, "density_g_cm3": 3.8, "optical_permittivity_zz": 3.083, "gap_ev": {"r2scan": 4.523, "hse06": 5.554, "dielectric_dependent_pbe0": 6.981, "dielectric_dependent_pbe0_with_vibrations": 6.759}, "cations": {"Al": {"anions_around": 4.385, "median_bond_angstrom": 1.782}, "Y": {"anions_around": 6.222, "median_bond_angstrom": 2.301}}, "largest_force_left_ev_angstrom": 0.032, "structure_from_learned_potential": {"lattice_angstrom": [[11.342, 0.0, 0.0], [0.0, 11.342, 0.0], [0.0, 0.0, 11.342]], "sites_fractional": [["Y", 0.4786, 0.4217, 0.1452], ["O", 0.6214, 0.2048, 0.5213], ["O", 0.5015, 0.6137, 0.1855], ["Al", 0.3319, 0.7512, 0.6426], ["Al", 0.2147, 0.2795, 0.2611], ["Y", 0.8429, 0.5164, 0.6778], ["O", 0.7698, 0.0869, 0.3674], ["Al", 0.2683, 0.8574, 0.8866], ["Al", 0.0461, 0.2774, 0.0675], ["O", 0.7948, 0.4659, 0.8693], ["Al", 0.8571, 0.6787, 0.1018], ["O", 0.9534, 0.6346, 0.9908], ["Y", 0.1338, 0.5854, 0.0026], ["Al", 0.4884, 0.3756, 0.8528], ["Al", 0.3031, 0.2719, 0.6836], ["Al", 0.5363, 0.121, 0.77], ["O", 0.6131, 0.9173, 0.2396], ["Y", 0.9731, 0.9808, 0.5121], ["Al", 0.6266, 0.5506, 0.5386], ["O", 0.2212, 0.0023, 0.9235], ["O", 0.2111, 0.4175, 0.6289], ["O", 0.9022, 0.1156, 0.6364], ["O", 0.0773, 0.388, 0.9514], ["Al", 0.161, 0.1866, 0.4693], ["O", 0.8323, 0.3556, 0.2787], ["O", 0.9979, 0.175, 0.4248], ["Al", 0.0786, 0.6797, 0.5413], ["O", 0.3823, 0.8138, 0.5138], ["O", 0.5811, 0.3817, 0.3022], ["O", 0.9933, 0.0063, 0.9393], ["O", 0.4658, 0.0377, 0.4101], ["O", 0.6742, 0.4162, 0.0916], ["O", 0.1779, 0.2478, 0.7744], ["Y", 0.6463, 0.005, 0.4854], ["Y", 0.3551, 0.0086, 0.5832], ["Y", 0.3494, 0.1447, 0.9774], ["O", 0.2189, 0.5196, 0.8397], ["O", 0.0006, 0.898, 0.7074], ["O", 0.59, 0.639, 0.4206], ["O", 0.4147, 0.634, 0.709], ["Al", 0.7773, 0.3048, 0.1373], ["O", 0.7121, 0.6493, 0.0538], ["O", 0.3441, 0.506, 0.4248], ["O", 0.1541, 0.9262, 0.1428], ["Y", 0.5532, 0.7793, 0.0734], ["Al", 0.1307, 0.3949, 0.7993], ["O", 0.5431, 0.423, 0.5652], ["O", 0.7178, 0.0992, 0.8181], ["Y", 0.7, 0.5302, 0.2938], ["O", 0.3616, 0.307, 0.2449], ["Al", 0.6962, 0.515, 0.9735], ["O", 0.7222, 0.1619, 0.0967], ["O", 0.8985, 0.3375, 0.0505], ["Al", 0.9234, 0.3784, 0.8959], ["O", 0.815, 0.7795, 0.8], ["O", 0.3655, 0.8268, 0.0084], ["Y", 0.0593, 0.0861, 0.7703], ["O", 0.7637, 0.4881, 0.487], ["O", 0.6966, 0.9342, 0.0012], ["O", 0.1525, 0.7586, 0.9137], ["O", 0.1512, 0.0625, 0.5706], ["O", 0.6582, 0.6083, 0.6788], ["O", 0.4341, 0.3207, 0.9832], ["Al", 0.6269, 0.3136, 0.6307], ["O", 0.966, 0.9668, 0.3117], ["O", 0.99, 0.4358, 0.7551], ["O", 0.1201, 0.625, 0.195], ["O", 0.8719, 0.617, 0.2435], ["O", 0.1847, 0.1336, 0.3143], ["Al", 0.4694, 0.9743, 0.2696], ["Al", 0.5491, 0.6317, 0.7863], ["Al", 0.2963, 0.5284, 0.7084], ["Y", 0.0098, 0.4868, 0.2851], ["O", 0.8984, 0.8267, 0.1221], ["O", 0.9445, 0.672, 0.6191], ["Al", 0.1025, 0.0408, 0.0424], ["Y", 0.7936, 0.9895, 0.1906], ["O", 0.3836, 0.1457, 0.7421], ["Al", 0.2072, 0.4641, 0.4807], ["O", 0.5794, 0.2755, 0.7729], ["Al", 0.8225, 0.191, 0.7424], ["O", 0.5542, 0.0018, 0.6667], ["O", 0.5581, 0.5122, 0.891], ["O", 0.3144, 0.8698, 0.7383], ["Al", 0.3073, 0.9055, 0.1296], ["Y", 0.6674, 0.8939, 0.8027], ["O", 0.0825, 0.5524, 0.4509], ["Al", 0.0322, 0.1034, 0.2873], ["O", 0.3116, 0.2171, 0.5335], ["O", 0.5249, 0.0769, 0.9195], ["Y", 0.4148, 0.6778, 0.3623], ["O", 0.7794, 0.3174, 0.655], ["O", 0.1636, 0.3369, 0.4035], ["O", 0.2128, 0.653, 0.6211], ["O", 0.1727, 0.1833, 0.0473], ["Y", 0.9711, 0.8218, 0.9097], ["O", 0.0684, 0.8043, 0.4519], ["O", 0.9275, 0.228, 0.8457], ["O", 0.5604, 0.7562, 0.8731], ["Al", 0.671, 0.0853, 0.9725], ["Y", 0.0501, 0.7982, 0.2572], ["Al", 0.8819, 0.8054, 0.6645], ["O", 0.3858, 0.3954, 0.7427], ["O", 0.394, 0.0372, 0.1435], ["O", 0.9877, 0.1329, 0.1438], ["Y", 0.8142, 0.2543, 0.4476], ["O", 0.1094, 0.3596, 0.1833], ["O", 0.7904, 0.8894, 0.5713], ["O", 0.3814, 0.8403, 0.2505], ["Y", 0.457, 0.3106, 0.4208]]}, "structure_after_r2scan": {"lattice_angstrom": [[11.638, 0.216, -0.154], [0.216, 11.247, -0.194], [-0.154, -0.194, 11.22]], "sites_fractional": [["Y", 0.4862, 0.4072, 0.1532], ["O", 0.6127, 0.2082, 0.5281], ["O", 0.5006, 0.5984, 0.1921], ["Al", 0.3116, 0.7472, 0.6451], ["Al", 0.2285, 0.2583, 0.2428], ["Y", 0.8331, 0.54, 0.6932], ["O", 0.7701, 0.0899, 0.3702], ["Al", 0.2573, 0.8442, 0.8915], ["Al", 0.0598, 0.2833, 0.069], ["O", 0.7894, 0.4641, 0.8767], ["Al", 0.8466, 0.6804, 0.0969], ["O", 0.9386, 0.6459, 0.9781], ["Y", 0.1175, 0.5991, 0.9915], ["Al", 0.482, 0.378, 0.8543], ["Al", 0.3048, 0.2589, 0.695], ["Al", 0.5464, 0.1226, 0.7744], ["O", 0.6175, 0.9027, 0.2144], ["Y", 0.9679, 0.9873, 0.4997], ["Al", 0.6178, 0.5601, 0.5473], ["O", 0.2566, 0.9863, 0.9662], ["O", 0.2012, 0.4133, 0.6263], ["O", 0.8949, 0.135, 0.6174], ["O", 0.0774, 0.3842, 0.9488], ["Al", 0.1727, 0.1806, 0.4659], ["O", 0.8304, 0.3584, 0.2856], ["O", 0.0055, 0.1919, 0.4172], ["Al", 0.0696, 0.673, 0.5321], ["O", 0.3637, 0.8054, 0.5183], ["O", 0.5779, 0.3827, 0.3195], ["O", 0.034, 0.0156, 0.9279], ["O", 0.4794, 0.0062, 0.4153], ["O", 0.6762, 0.4151, 0.0964], ["O", 0.1748, 0.2446, 0.7706], ["Y", 0.6526, 0.0155, 0.495], ["Y", 0.3647, 0.9974, 0.5884], ["Y", 0.376, 0.1362, 0.9875], ["O", 0.2072, 0.5193, 0.838], ["O", 0.9868, 0.9119, 0.6995], ["O", 0.5786, 0.6464, 0.428], ["O", 0.3957, 0.6335, 0.7202], ["Al", 0.79, 0.3108, 0.1376], ["O", 0.703, 0.6535, 0.0481], ["O", 0.3385, 0.5089, 0.4322], ["O", 0.161, 0.926, 0.1523], ["Y", 0.5308, 0.7534, 0.0852], ["Al", 0.1227, 0.3952, 0.7917], ["O", 0.5376, 0.4358, 0.5743], ["O", 0.7206, 0.1097, 0.7967], ["Y", 0.6953, 0.5305, 0.3052], ["O", 0.3736, 0.2886, 0.2387], ["Al", 0.6879, 0.5125, 0.9771], ["O", 0.7434, 0.1671, 0.0921], ["O", 0.9105, 0.3529, 0.0614], ["Al", 0.9228, 0.3823, 0.8994], ["O", 0.8146, 0.7765, 0.7811], ["O", 0.3478, 0.785, 0.0105], ["Y", 0.0531, 0.0926, 0.7548], ["O", 0.7549, 0.5031, 0.4993], ["O", 0.7639, 0.9495, 0.9717], ["O", 0.1292, 0.771, 0.9095], ["O", 0.147, 0.0626, 0.5665], ["O", 0.6407, 0.625, 0.69], ["O", 0.4402, 0.3175, 0.9832], ["Al", 0.6213, 0.3226, 0.6348], ["O", 0.9665, 0.9808, 0.2999], ["O", 0.98, 0.4396, 0.7578], ["O", 0.1014, 0.6266, 0.1855], ["O", 0.8531, 0.6094, 0.2335], ["O", 0.1885, 0.1211, 0.3116], ["Al", 0.4806, 0.9561, 0.2672], ["Al", 0.5311, 0.6368, 0.7939], ["Al", 0.2849, 0.5242, 0.7088], ["Y", 0.9984, 0.4883, 0.2701], ["O", 0.8947, 0.8255, 0.1297], ["O", 0.9428, 0.6712, 0.6111], ["Al", 0.1267, 0.0465, 0.0491], ["Y", 0.7891, 0.9873, 0.1916], ["O", 0.3905, 0.1416, 0.768], ["Al", 0.205, 0.4582, 0.4762], ["O", 0.5749, 0.2801, 0.7741], ["Al", 0.8194, 0.2045, 0.7335], ["O", 0.5533, 0.995, 0.6714], ["O", 0.55, 0.5149, 0.8944], ["O", 0.2968, 0.8694, 0.7436], ["Al", 0.3089, 0.9022, 0.1178], ["Y", 0.6614, 0.8839, 0.8095], ["O", 0.0785, 0.541, 0.4402], ["Al", 0.0374, 0.1123, 0.2813], ["O", 0.3234, 0.1957, 0.5471], ["O", 0.5575, 0.0704, 0.9245], ["Y", 0.408, 0.6747, 0.3663], ["O", 0.7696, 0.3329, 0.6573], ["O", 0.2071, 0.3204, 0.4017], ["O", 0.2002, 0.6486, 0.6184], ["O", 0.2011, 0.1894, 0.0695], ["Y", 0.9491, 0.8456, 0.914], ["O", 0.0585, 0.8004, 0.4464], ["O", 0.9207, 0.2301, 0.8451], ["O", 0.5496, 0.7641, 0.8827], ["Al", 0.7071, 0.0945, 0.9561], ["Y", 0.0535, 0.8068, 0.2508], ["Al", 0.8823, 0.8117, 0.6508], ["O", 0.3767, 0.3917, 0.7442], ["O", 0.4075, 0.0225, 0.1443], ["O", 0.0097, 0.1419, 0.1319], ["Y", 0.8177, 0.2592, 0.454], ["O", 0.117, 0.359, 0.1945], ["O", 0.7988, 0.8922, 0.5477], ["O", 0.3923, 0.8278, 0.2398], ["Y", 0.4424, 0.3222, 0.4281]]}, "run_times": ["r²SCAN and HSE06 on the channel's crystal in our DFT code (8 atoms): 26 s on 16 vCPUs (Intel Xeon).", "melt, quench and vibrations of the glass with PET-MAD, 6 runs (110 atoms): 780 to 2,327 s each on 4 vCPUs (AMD EPYC, Intel Xeon).", "r²SCAN relaxation of the glass in our DFT code, 6 runs (110 atoms): 88 to 298 s each on 16 vCPUs (AMD EPYC, Intel Xeon).", "levels of the glass in our DFT code, once with HSE06 and twice with dielectric-dependent PBE0, 6 runs (110 atoms): 151 to 569 s each on 16 vCPUs (AMD EPYC).", "melt and quench of the insulator on the channel with PET-MAD, 10 runs (229 atoms): 846 to 1,497 s each on 16 vCPUs (AMD EPYC, Intel Xeon).", "r²SCAN relaxation of the stack in our DFT code, 10 runs (229 atoms): 102 to 532 s each on 16 vCPUs (AMD EPYC, Intel Xeon)."]}